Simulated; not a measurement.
{"formula": "YCu", "space_group": "Cmcm", "property": "optical response and colour of a metal", "method": {"name": "r²SCAN", "program": "dft", "known_error": "In our tests on 21 metals, its reflectance near 633 nm missed the measured one by 4 percentage points in the median, but by 19 to 28 in copper, TiN and AuAl₂, and in an earlier test by 38 in VN."}, "notes": ["The spectrum is that of independent particles, without local fields or spin–orbit coupling. The free electrons' damping isn't calculated, but taken as 0.1 eV. The transitions between bands are smeared by 0.1 eV, and their lifetimes, which would smooth peaks and dips, are left out.", "A reflectance is a flat surface's at normal incidence, and the colour is that of its mirror reflection in daylight. They and ε are means over polarisations. The film is free-standing and has that mean ε, and the sunlight is AM1.5G. The sphere is far smaller than the wavelength, and a value for a range is a mean over photon energy. The dip is the lowest clear local minimum from 390 to 750 nm, and its place is only rough.", "r²SCAN puts the filled d bands of Cu too high, so any transitions from them begin too low, in a true metal by some tenths of an eV.", "The lowest plasmon is taken as the first energy at which ε₁ rises through zero with an ε₂ under 2, or under 5 if that zero is sharp. The strongest peak of energy loss can lie far higher. Over 8 eV ε₁ often grazes zero, so the plasmon can be many eV wide, and another zero could have counted. Its energy hasn't been tested against measurement."], "caution": "The crystal's structure or ground state is in some doubt; see the notes after the results.", "values": {"unscreened_plasma_energy_of_free_electrons_eV": 3.75, "least_unscreened_plasma_energy_over_polarisations_eV": 3.36, "polarisation_of_plasmon_and_onset": "along a", "lowest_plasmon_eV": 12.44, "interband_onset_eV": null, "reflectance_percent": {"450 nm": 44, "550 nm": 57, "633 nm": 63, "650 nm": 64}, "permittivity_at_633_nm": {"ε1": -9.9, "ε2": 13}, "dip_in_reflectance": {"wavelength_nm": 390, "reflectance_percent": 35}, "interband_ε2": {"0.5 eV": 70, "0.75 eV": 54, "1 eV": 36, "1.25 eV": 30, "1.5 eV": 25, "2 eV": 12, "3 eV": 6.1, "5 eV": 5.0}, "plasmonic_quality_−ε1/ε2_at_633_nm": 0.79, "colour_CIELAB": {"L*": 81, "a*": 1, "b*": 13, "C*": 13}, "sunlight_absorbed_by_an_opaque_piece_percent": 38, "daylight_through_a_10_nm_film_percent": 41, "width_of_hyperbolic_range_eV": 0.0, "absorption_of_a_small_sphere_in_water_um2_per_um3": {"400 to 700 nm": 28, "700 to 1350 nm": 5.7}, "mean_interband_ε2_from_800_to_2500_nm": 41}, "structure": {"cell": {"a": 3.755, "b": 10.236, "c": 4.483}, "sites": [["Y", "4c", 0, 0.1392, 0.25], ["Cu", "4c", 0, 0.4299, 0.25]], "relaxed_in": "r²SCAN", "starting_structure": "a calculated one from the Alexandria database"}, "ground_state": {"method": "r²SCAN", "program": "dft", "energy_above_hull_meV_per_atom": 11, "magnetic_order": "none"}, "notes_on_the_results": {"notes": ["The free electrons' plasma energy is 3.75 eV (4.1 along a, 3.4 along b and 3.7 along c). The plasmon is given for light polarised along a, where the crystal conducts best. That polarisation's ε₁ first rises through zero at 3.08 eV, but with an ε₂ of 5.0 that is too damped to count as a plasmon. The lowest zero that is sharp, or has little loss, is the plasmon at 12.44 eV.", "Up to 8 eV, the mean ε₂ of the transitions between bands has local peaks of 9.5 at 3.7 eV and 4.9 at 6.6 eV. For light polarised along a, the ε₂ of the transitions between bands is already over 1 at 0.3 eV, the lowest energy that is looked at, so no onset is given. A clear window, in which it stays under 1 just above the plasmon, is looked for only where the plasmon lies under 5 eV.", "At 633 nm, by axis, ε is −11 + 12i along a, −16 + 17i along b and −2.7 + 8.9i along c. Depending on the polarisation, it reflects 69% along a, 73% along b and 48% along c, a contrast of 25 points.", "Between 0.5 and 5 eV, a small sphere of it in water absorbs with its most prominent peak at 2.85 eV, where its cross-section for each volume is 42 μm² per μm³ and ε is −2.5 + 4.6i for the polarisation that absorbs most. By 5 eV that cross-section has risen further, to 100. The sphere's plasmon needs ε₁ near −3.5 and a small ε₂.", "From 2.30 eV to 3.86 eV, ε₁ is negative for one polarisation and positive for another, and that is the widest of several such stretches. But to count as hyperbolic it has to be larger in size than ε₂ in both, and no such range is 0.05 eV wide. Within that stretch it comes nearest at 2.78 eV, where ε is −3.3 + 4.7i along a, −4.4 + 6.9i along b and 4.2 + 6.0i along c.", "The remaining notes are on the crystal's structure and ground state.", "The crystal lies 11 meV per atom above another structure of this formula, one from the Materials Project in space group Pnma."]}, "run_times": {"this_property": ["r²SCAN single point with independent-particle optics (4 atoms, 756 k-points, 378-point k-mesh for the optics, 67 bands, k·p interpolation between the k-points): 57 s on 4 vCPUs (Intel Xeon)."]}}